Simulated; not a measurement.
{"formula": "NH4CsF2", "space_group": "Pnma", "property": "point defect", "of": {"defect": "Si on N's site"}, "method": {"name": "r²SCAN supercell at one k-point, searched from several starting structures in PBEsol, corrected for its size, and set against HSE06's band edges", "program": "VASP 6.6.1, with our DFT code for the band edges and the permittivity, and pydefect 0.10.1 for the correction", "known_error": "Twenty-four acceptors' levels were 0.26 eV from measured ones on average, and mostly too deep; formation energies were 0.5 eV off for Schottky and Frenkel pairs, nearly all in halides, and a like calculation of neutral oxygen vacancies was 0.8 eV off."}, "notes": ["Charges from +3 to −1 were calculated, in a supercell of 128 atoms whose images lie 11.0 Å apart. There, at one mean-value k-point, away from Γ, VASP relaxed 16 defect structures with PBEsol, and then, with r²SCAN, the best at each charge that the defect held. A relaxation stops, often at its first step in the second functional, once it is predicted to gain under 4 meV more in the first or 8 meV in the second, and that gain is counted. One that runs out of steps may have up to 50 meV left. The size correction (after Kumagai and Oba) uses a static permittivity of 6.5 to 9.2 by axis.", "The remaining notes are on the crystal's structure and ground state.", "The gap in r²SCAN is typically 20 to 30% too narrow, by our tests."], "caution": "Some of these results are doubtful; see the notes after them.", "values": {"stable_charges": null, "transition_levels": null, "formation_energy_with_fermi_level_at_valence_band_top_eV": null, "formation_energy_with_fermi_level_in_mid_gap_eV": null}, "structure": {"cell": {"a": 7.189, "b": 4.139, "c": 13.622}, "sites": [["Cs", "4c", 0.1084, 0.25, 0.1444], ["N", "4c", 0.3574, 0.25, 0.8934], ["H", "4c", 0.2658, 0.25, 0.8331], ["H", "4c", 0.4895, 0.25, 0.8639], ["H", "8d", 0.1698, 0.545, 0.4361], ["F", "4c", 0.1365, 0.25, 0.7398], ["F", "4c", 0.2593, 0.25, 0.4984]], "relaxed_in": "r²SCAN", "starting_structure": "a calculated one from the Materials Project"}, "ground_state": {"method": "r²SCAN", "program": "our DFT code", "energy_above_hull_meV_per_atom": 0, "magnetic_order": "none"}, "notes_on_the_results": {"notes": ["The band edges are HSE06's, by our DFT code, 7.7 eV apart. Aligned by the mean electrostatic potential, HSE06's valence-band top lies 0.97 eV below r²SCAN's, and its conduction-band bottom 0.28 eV above r²SCAN's, whose gap is 6.46 eV with the supercell's settings. Unless it is said below, a deep level stays put while those edges move, so its depth changes by that edge's shift.", "The defect's levels aren't settled, since at a charge of +3 and +1 a run didn't finish or didn't settle.", "The study goes on without counting those runs of the defect, so none of the numbers below is settled. As the Fermi level rises through the gap, the defect's charge goes from +3 to +2, then +1, then −1. (+3/+2) lies 2.53 eV above the valence-band top and 5.19 eV below the conduction-band bottom. (+2/+1) lies 2.55 eV above the valence-band top and 5.17 eV below the conduction-band bottom. (+1/−1) lies 5.06 eV above the valence-band top and 2.66 eV below the conduction-band bottom. It takes more than one electron at once (negative U), and there the charge 0 lies 1.59 eV higher. A missing state could only deepen the acceptor level.", "At a charge of −1, it has 4 H at 1.47 Å, where N had 4 H at 1.04 Å, and lies 0.6 Å off the site, and 2 H atoms have moved 1.4 to 1.7 Å off their sites. At a charge of +1, it has 3 H at 1.51 to 1.56 Å and 2 F at 1.75 to 1.78 Å, where N had 4 H at 1.04 Å (of which 1 H is now 2.49 Å away), and lies 1.3 Å off the site, and one F atom has moved 2.0 Å towards the defect's site. At a charge of +2, with one unpaired electron and 68% of the atoms' spin on one F, one Si and one H, it has 2 H at 1.51 Å and 3 F at 1.71 to 1.82 Å, where N had 4 H at 1.04 Å (of which 2 H are now 2.00 to 2.47 Å away), and lies 1.1 Å off the site, and 3 H atoms have moved 1.4 to 1.7 Å off their sites. At a charge of +3, it has 1 H at 1.48 Å and 2 F at 1.64 Å, where N had 4 H at 1.04 Å (of which 3 H are now 2.15 Å away), and lies 1.2 Å off the site, and one H atom has moved 1.9 Å away from the defect's site.", "Formation energy, not settled: 4.96 eV with the Fermi level in mid-gap (−3.98 eV at the valence-band top and 3.50 eV at the conduction-band bottom), with chemical potentials, counted from the elements at 0 K, of −4.68 eV for Si and −1.03 eV for N, in equilibrium with N₂ gas at 1000 K and 1 bar, solid CsF from the Materials Project, solid CsHF₂ from the Materials Project and solid Cs₃SiF₇ from the Materials Project. By these energies the crystal can't form from F₂, H₂ and N₂ at 1000 K and 1 bar (−1.09 eV for F, −0.71 eV for H and −1.03 eV for N), so the growth that needs the least of those gases is taken, whether or not it is the best. Where the energy is below zero, the defect would form until it had moved the Fermi level.", "At a charge of +3 and +1 at least one starting structure didn't settle, or rearranged the whole cell, and is left out.", "No charge more positive than +3 was calculated, though it may reach one, so a level may be missing, and the formation energy too high. Only the nearest neighbours are listed, so longer bonds may be left out."]}, "run_times": {"this_property": ["Our DFT code, r²SCAN single point (32 atoms, 24 k-points): 13 s on 4 vCPUs (AMD EPYC).", "Our DFT code, r²SCAN single point (32 atoms, 96 k-points): 8 s on 16 vCPUs (AMD EPYC).", "Our DFT code, HSE06 single point with band energies (32 atoms, 18 k-points, bands at 1 k-point): 39 s on 16 vCPUs (AMD EPYC).", "Our DFT code, r²SCAN single point with band energies (32 atoms, 48 k-points, bands at 4 k-points): 22 s on 4 vCPUs (AMD EPYC).", "Our DFT code, r²SCAN DFPT Γ-point phonons, permittivity and Born charges with their ground state (32 atoms, 24 k-points, further k-points of its own for the field's response): 57 s on 16 vCPUs (AMD EPYC).", "pydefect, finite-size charge corrections, 17 runs: 2 to 4 s each on 4 vCPUs, summing to 48 s.", "Its runs, timed or not, include those on the perfect crystal, and any on an element, but not those behind its hull of competing phases."]}}